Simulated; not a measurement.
{"formula": "CaTaO2N", "space_group": "P2_1/c", "property": "relaxed structure and formation energy", "method": {"name": "r²SCAN", "program": "dft", "known_error": "On oxides and halides in our tests, it missed measured formation enthalpies by 0.07 eV per atom and volumes by 1% on average. Its competing phases and elements may have used any of our builds. Put on one zero, their energies agreed within 0.13 meV per atom in nine of ten, but about one magnetic run in fifty ended in another state."}, "notes": ["A learned potential took the relaxation's first steps, and DFT finished it. No distortion of lower symmetry was looked for, except any that an order of spins or orbitals brings, so the crystal may be unstable against one.", "The values with spin–orbit coupling rest on a further run, with no atom moved. All the others leave it out.", "The hull is built from a list of measured and predicted phases of these elements, in the same method. Most of those were relaxed by a learned potential and then loosely by DFT, which in a few left the potential's cell as it was.", "In our tests the cohesive energies of 22 transition metals missed by 0.4 eV per atom on average, and a compound carries its elements' errors in proportion.", "A label such as Ta1 counts that element's sites, in the structure's order.", "The formation energy is relative to fcc Ca, bcc Ta, O₂ molecules and N₂ molecules.", "The relaxed crystal is itself among the listed phases, one from the Materials Project.", "The gap in r²SCAN is typically 20 to 30% too narrow, by our tests."], "values": {"formation_energy_eV_per_atom": -2.62, "energy_above_hull_meV_per_atom": 51, "cohesive_energy_eV_per_atom": 6.72, "band_gap_eV": 1.59, "gap_is_direct": true, "least_direct_gap_eV": 1.59, "density_g_per_cm3": 7.27, "volume_Å3_per_atom": 12.2, "magnetic_order": "none", "formation_energy_with_spin_orbit_eV_per_atom": -2.618, "band_gap_with_spin_orbit_eV": 1.49, "least_direct_gap_with_spin_orbit_eV": 1.49, "dimensions_of_bonding": 3, "is_polar": false, "nearest_neighbours_Å": {"Ta–N": 2.02, "Ta–O": 2.02, "Ca–O": 2.37}, "neighbours": {"Ca": "5 O at 2.37 to 2.86 Å and 3 N (1 at 2.42, 1 at 2.61 and 1 at 2.78 Å) [2 more O at 3.21 to 3.22 Å]", "Ta1": "2 N at 2.02 Å and 4 O at 2.03 Å [TaN₂O₄ octahedron]", "Ta2": "4 O (2 at 2.02 and 2 at 2.04 Å) and 2 N at 2.02 Å [TaO₄N₂ octahedron]", "O1": "2 Ta at 2.03 and 2.04 Å (153° apart) and 3 Ca (1 at 2.42, 1 at 2.56 and 1 at 2.86 Å)", "O2": "2 Ta at 2.02 and 2.03 Å (151° apart) and 2 Ca at 2.37 and 2.53 Å", "N": "2 Ta at 2.02 Å (155° apart) and 3 Ca (1 at 2.42, 1 at 2.61 and 1 at 2.78 Å)"}, "shortest_distances_of_other_pairs_Å": {"Ca–Ta": 3.23, "Ca–Ca": 3.85, "Ta–Ta": 3.91}, "lowest_mixture_of_other_formulas": [{"formula": "Ca4Ta2O9", "space_group": "P2_1/c", "share_of_atoms": 0.667, "formation_energy_eV_per_atom": -3.342, "structure_is_from": "the Materials Project"}, {"formula": "Ta3N5", "space_group": "Cmcm", "share_of_atoms": 0.178, "formation_energy_eV_per_atom": -1.274, "structure_is_from": "the Materials Project"}, {"formula": "CaTa2N4", "space_group": "Cmcm", "share_of_atoms": 0.156, "formation_energy_eV_per_atom": -1.394, "structure_is_from": "OQMD"}], "energy_above_that_mixture_meV_per_atom": 51}, "measured": ["Measured on CaTaO2N (perovskite, Pnma): band gap 2.4 eV.", "Measured on CaTaO2N (perovskite, Pnma): optical gap 2.4 eV (powder, from absorption onset wavelength, diffuse reflectance).", "Measured on CaTaO2N (Pnma): optical gap 2.48 eV (powder, 298 K, approximate absorption onset, UV-Vis reflectance).", "Measured on CaTaO2N (perovskite, Pnma): optical gap 2.4 eV (powder, 298 K, diffuse reflectance onset)."], "structure": {"cell": {"a": 5.529, "b": 5.638, "c": 9.563, "beta": 125.09}, "sites": [["Ca", "4e", 0.2336, 0.0406, 0.7465], ["Ta", "2a", 0, 0, 0], ["Ta", "2d", 0.5, 0, 0.5], ["O", "4e", 0.236, 0.7146, 0.4501], ["O", "4e", 0.34, 0.0224, 0.2503], ["N", "4e", 0.1708, 0.2159, 0.4559]], "relaxed_in": "r²SCAN", "before_relaxation": {"source": "a calculated one from the Alexandria database", "space_group": "P2_1/c", "cell": {"a": 5.571, "b": 5.688, "c": 9.635, "beta": 125.02}, "sites": [["Ca", "4e", 0.2316, 0.0407, 0.7455], ["Ta", "2a", 0, 0, 0], ["Ta", "2d", 0.5, 0, 0.5], ["O", "4e", 0.2351, 0.7149, 0.4494], ["O", "4e", 0.3405, 0.0223, 0.2502], ["N", "4e", 0.1708, 0.2161, 0.4557]]}}, "notes_on_the_results": {"notes": ["Through its 5 O and 3 N, Ca shares faces with 2 Ta, edges with 4 Ca and 4 Ta, and corners with 6 Ca and 2 Ta. Through its 4 O and 2 N, each Ta shares faces with 2 Ca, edges with 4 Ca, and corners with 2 Ca and 6 Ta (Ta–O/N–Ta 151 to 155°).", "Another structure of this formula, one from the Materials Project in space group Pmc2_1, lies 50 meV per atom below the crystal. That structure has a formation energy of −2.671 eV per atom and 12.3 Å³ per atom, and is listed with 20 atoms in its primitive cell. On its own mesh of k-points, that structure's gap is 2.0 eV in r²SCAN.", "No moments survive from a start with parallel spins.", "The band gap is direct, at Γ."]}, "run_times": {"relaxation_and_ground_state": ["The learned potential PET-MAD, first guess at the structure, which DFT may not use (20 atoms): 10 s on 4 vCPUs (AMD EPYC).", "r²SCAN single point, 2 runs (20 atoms): 15 s (24 k-points) and 17 s (36 k-points, spin-polarised) on 4 vCPUs.", "r²SCAN single point (20 atoms, 150 k-points): 7 s on 16 vCPUs (AMD EPYC).", "r²SCAN relaxation (20 atoms, 36 k-points, 5 steps): 15 s on 16 vCPUs (Intel Xeon).", "r²SCAN single point with band energies (20 atoms, 36 k-points, bands at 91 k-points): 12 s on 16 vCPUs (AMD EPYC).", "r²SCAN single point with band energies, 3 runs (20 atoms, 36 k-points): from 11 s (bands at 10 k-points) to 19 s (bands at 31 k-points) on 4 vCPUs (AMD EPYC), summing to 46 s.", "r²SCAN+SOC single point with band energies (20 atoms, 24 k-points, bands at 12 k-points): 14 s on 16 vCPUs (AMD EPYC).", "Together these used 19 vCPU-minutes."]}}